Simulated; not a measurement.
{"formula": "Ce3CBi", "space_group": "Pm-3m", "property": "electric field gradients and quadrupole couplings", "method": {"name": "r²SCAN", "program": "dft", "known_error": "In our tests on 74 crystals, none a known magnet or with a U, 83 quadrupole couplings lay typically 10% from the measured ones, but small ones can be far off, and in four salts with nearly degenerate d orbitals Fe's Mössbauer splittings were mostly 1.6 to 3 times too large."}, "notes": ["The gradients are for atoms at rest. Vzz is the tensor's principal value of largest size, in 10²¹ V/m², and η its asymmetry.", "Nothing at Ce counts as a value, since the f shell may be partly filled, and this calculation can't be relied on for which of its orbitals are filled.", "Vzz at other sites: C 0 by symmetry, Bi 0 by symmetry.", "Spin–orbit coupling is left out, which can move the gradients at and beside Ce and Bi. In our tests it moved some heavy elements' by next to nothing, and Bi's in Bi₂Se₃ by over half.", "The gradients are those of the magnetic state, whose order, uneven filling of the orbitals or slight distortion can give a site a gradient or an asymmetry that the structure's symmetry forbids.", "The remaining notes are on the crystal's structure and ground state.", "r²SCAN leaves the 4f electron of trivalent Ce at the Fermi level, which can make an insulator a metal. A partly filled 4f shell has several states in r²SCAN, and a calculation can end in one that is up to 0.1 eV per atom above the lowest.", "r²SCAN can give a metal moments that are too large, or that the real one lacks, and can choose the wrong order."], "caution": "Some of these results are doubtful; see the notes after them.", "values": {"sites": null}, "structure": {"cell": {"a": 5.067}, "sites": [["Ce", "3c", 0, 0.5, 0.5], ["C", "1b", 0.5, 0.5, 0.5], ["Bi", "1a", 0, 0, 0]], "relaxed_in": "r²SCAN", "starting_structure": "a calculated one from the Alexandria database"}, "ground_state": {"method": "r²SCAN", "program": "dft", "energy_above_hull_meV_per_atom": 5, "magnetic_order": "ferromagnetic", "kind_of_order_is_decided_in_this_method": false}, "notes_on_the_results": {"notes": ["At Ce, Vzz = −37.7 along ⟨100⟩ (towards a neighbouring C) and η = 0.", "At another element's site that isn't called unsure, a coarser mesh of k-points may change the gradient by up to a quarter, or by 0.04 × 10²¹ V/m² where it is small.", "The remaining notes are on the crystal's structure and ground state.", "The magnetic order is undecided, since the lowest states are too close to rank with confidence."]}, "run_times": {"this_property": ["r²SCAN single point with electric field gradients (5 atoms, 3,456 k-points, spin-polarised): 49 s on 16 vCPUs (Intel Xeon).", "r²SCAN single point with electric field gradients (5 atoms, 1,458 k-points, spin-polarised): 1.7 min on 4 vCPUs (Intel Xeon).", "Together these used 20 vCPU-minutes."]}}